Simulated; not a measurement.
{"formula": "Ca2Pd2Si", "space_group": "Fdd2", "property": "plasma frequency and Fermi velocity", "method": {"name": "r²SCAN", "program": "The DFT code and BoltzTraP2 26.3.1", "known_error": "In our tests on 28 metals, its plasma frequencies missed the measured ones by 13% in the median and were mostly too high, most of all in the magnets Fe and FeSn, at 1.7 and 2.6 times the measured."}, "notes": ["BoltzTraP2 interpolated the bands from 3780 irreducible k-points. The sums over the Fermi surface are at 300 K, without spin–orbit coupling. The plasma frequency is Drude's, unscreened. All electrons are taken to have one mean free path λ, which isn't calculated. Correlations that make electrons heavier are left out."], "values": {"plasma_frequency_eV": 2.01, "rms_fermi_velocity_1e5_m_per_s": 3.48, "resistivity_times_mean_free_path_1e-16_ohm_m2": 47.7, "lowest_plasma_frequency_eV": 1.22, "highest_plasma_frequency_eV": 2.52, "resistivity_times_mean_free_path_along_best_axis_1e-16_ohm_m2": 33.4, "resistivity_times_mean_free_path_along_worst_axis_1e-16_ohm_m2": 101}, "structure": {"cell": {"a": 9.905, "b": 15.155, "c": 5.597}, "sites": [["Ca", "16b", 0.0839, 0.2033, 0], ["Pd", "16b", 0.0925, 0.1276, 0.4958], ["Si", "8a", 0, 0, 0.2769]], "relaxed_in": "r²SCAN", "starting_structure": "a calculated one, made by putting other elements into a structure from the Materials Project or the Crystallography Open Database and relaxing it with the learned potential PET-OMat"}, "ground_state": {"method": "r²SCAN", "program": "dft", "energy_above_hull_meV_per_atom": 0, "magnetic_order": "none"}, "notes_on_the_results": {"notes": ["The plasma frequency is 2.52 eV along b, 2.06 along a and 1.22 along c, with a root mean square of 2.01. On their own k-mesh, these sums have 0.27 states per eV and atom at the Fermi level.", "The resistivity times λ is 33.4 × 10⁻¹⁶ Ω m² along b, 43.3 along a and 101 along c, with a harmonic mean of 47.7."]}, "run_times": {"this_property": ["r²SCAN single point with band energies, 11 runs (10 atoms, 240 k-points): from 15 s (bands at 70 k-points) to 47 s (bands at 1,323 k-points) on 16 vCPUs (AMD EPYC), summing to 5.9 min.", "BoltzTraP2, band interpolation and Boltzmann transport, 4 runs (10 atoms, 4 bands): from 3 s (70 irreducible k-points) to 9 s (1,323 irreducible k-points) on 4 vCPUs, summing to 18 s.", "BoltzTraP2, band interpolation and Boltzmann transport (10 atoms, 4 bands, 3,780 irreducible k-points): 52 s on 32 vCPUs (AMD EPYC).", "Together these used 2.1 vCPU-hours."]}}